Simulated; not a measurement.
{"formula": "Cs3Pu2ZrTe6", "space_group": "C2/m", "property": "band gap", "method": {"name": "HSE06, without phonons or spin–orbit coupling", "program": "dft", "known_error": "We have no test on such magnets, and in our tests on four magnetic dioxides of actinides HSE06 missed the measured gap by 0.3 eV on average."}, "notes": ["Whether the gap is direct is judged in the zone of the magnetic cell, which is twice as large as the crystal's primitive cell and folds its bands.", "Spin–orbit coupling, which is left out, splits a partly filled f shell, and may change this gap markedly.", "The remaining notes are on the crystal's structure and ground state.", "A partly filled 5f shell has several states in r²SCAN, and a calculation can end in one that is up to 0.1 eV per atom above the lowest, with another gap and another ranking of the magnetic orders.", "r²SCAN+rVV10 can choose the wrong magnetic order, or give one to a crystal that really has none."], "caution": "The crystal's structure or ground state is in some doubt; see the notes after the results.", "values": {"band_gap_eV": 0.6, "gap_type": "direct", "least_direct_gap_eV": 0.6, "band_gap_with_spin_orbit_eV": null}, "structure": {"cell": {"a": 7.762, "b": 13.575, "c": 9.242, "beta": 106.61}, "sites": [["Cs", "2a", 0, 0, 0], ["Cs", "4g", 0, 0.3256, 0], ["Pu", "4h", 0, 0.1642, 0.5], ["Zr", "2d", 0, 0.5, 0.5], ["Te", "4i", 0.2508, 0, 0.6954], ["Te", "8j", 0.2198, 0.3429, 0.69]], "relaxed_in": "r²SCAN+rVV10", "starting_structure": "a calculated one from the Alexandria database"}, "ground_state": {"method": "r²SCAN+rVV10", "program": "dft", "energy_above_hull_meV_per_atom": 17, "band_gap_eV": 0.21, "band_gap_with_spin_orbit_eV": 0.17, "magnetic_order": "antiferromagnetic"}, "notes_on_the_results": {"notes": ["HSE06 with spin–orbit coupling isn't set up here for magnets. The change that the coupling makes in r²SCAN+rVV10 would leave a gap of 0.56 eV, but what it does to this partly filled shell there needn't hold in HSE06.", "The remaining notes are on the crystal's structure and ground state.", "The ground state's moments on plutonium are the spins alone, without the orbital moments that spin–orbit coupling brings. The real moments on plutonium, and their order, may be quite different, or they may vanish.", "In its magnetic order, a distortion strains the crystal by up to 1.1% and shifts atoms by up to 0.03 Å, which is averaged out in the structure that is given.", "The ground state's band edges weren't searched for again with spin–orbit coupling, so its gap with that may be too wide."]}, "run_times": {"this_property": ["HSE06 single point with band energies, 3 runs (24 atoms, 6 k-points, spin-polarised): from 1.8 h (bands at 10 k-points) to 2.6 h (bands at 7 k-points) on 32 vCPUs (Intel Xeon), summing to 7.0 h.", "PBEsol+U single point (24 atoms, 4 k-points, spin-polarised): 9.0 min on 4 vCPUs (Intel Xeon).", "PBEsol+U single point (24 atoms, 4 k-points, spin-polarised): 2.6 min on 16 vCPUs (Intel Xeon).", "PBEsol+U search for the lowest filling of the orbitals (24 atoms, 4 k-points, spin-polarised, light settings): 19 min on 16 vCPUs (Intel Xeon).", "HSE06 single point with band energies, with its SCF unconverged (24 atoms, 6 k-points, bands at 10 k-points, spin-polarised): 5.4 min on 32 vCPUs (Intel Xeon).", "Together these used 232 vCPU-hours."]}}